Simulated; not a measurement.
{"formula": "Ta5Sn2Si", "space_group": "I4/mcm", "property": "relaxed structure and formation energy", "method": {"name": "r²SCAN", "program": "our DFT code", "known_error": "On alloys and other crystals with few anions or none in our tests, it missed measured formation enthalpies by 0.05 eV per atom and volumes by 1.5% on average. Its competing phases and elements may have used any of our builds. Put on one zero, their energies agreed within 0.13 meV per atom in nine of ten, but about one magnetic run in fifty ended in another state."}, "notes": ["A learned potential took the relaxation's first steps, and DFT finished it. No distortion of lower symmetry was looked for, except any that an order of spins or orbitals brings, so the crystal may be unstable against one.", "The values with spin–orbit coupling rest on a further run, with no atom moved. All the others leave it out. In our tests on six compounds, our DFT code and VASP differed by 0.01 eV per atom on average in the coupling's effect on the formation energy.", "The hull is built from a list of measured and predicted phases of these elements, in the same method. Most of those were relaxed by a learned potential and then loosely by DFT, which in a few left the potential's cell as it was.", "In our tests the cohesive energies of 22 transition metals missed by 0.4 eV per atom on average, and a compound carries its elements' errors in proportion.", "The states at the Fermi level are averaged over about 0.1 eV.", "A label such as Ta1 counts that element's sites, in the structure's order.", "The formation energy is relative to bcc Ta, grey Sn and diamond Si.", "Our list of phases has no other structure of this formula, so none was compared.", "r²SCAN puts grey tin, the reference for Sn, about 0.1 eV per atom too far below white tin, the metal (against the real difference in Mehl et al., arXiv:2010.07168). So a metal's formation energy can be about 0.1 eV too high for each Sn atom, as our fit to measured intermetallics also finds, with a wide scatter. That changes its energy above the hull only where elemental Sn is a competing phase."], "values": {"formation_energy_eV_per_atom": -0.221, "energy_above_hull_meV_per_atom": 50, "cohesive_energy_eV_per_atom": 6.59, "band_gap_eV": 0.0, "states_at_fermi_level_per_eV_per_atom": 0.43, "unenhanced_sommerfeld_coefficient_mJ_per_K2_per_mol_of_atoms": 1.01, "density_g_per_cm3": 13.62, "volume_Å3_per_atom": 17.84, "magnetic_order": "none", "formation_energy_with_spin_orbit_eV_per_atom": -0.236, "band_gap_with_spin_orbit_eV": 0.0, "states_at_fermi_level_with_spin_orbit_per_eV_per_atom": 0.37, "dimensions_of_bonding": 3, "is_polar": false, "nearest_neighbours_Å": {"Si–Si": 2.57, "Ta–Ta": 2.57, "Ta–Si": 2.68, "Ta–Sn": 2.79}, "neighbours": {"Ta1": "10 Ta (2 at 2.57 and 8 at 3.37 Å) and 4 Sn at 2.83 Å", "Ta2": "2 Si at 2.68 Å, 4 Sn (1 at 2.79, 1 at 2.80 and 2 at 3.05 Å) and 9 Ta at 2.96 to 3.37 Å", "Sn": "10 Ta at 2.79 to 3.05 Å", "Si": "2 Si at 2.57 Å and 8 Ta at 2.68 Å"}, "shortest_distances_of_other_pairs_Å": {"Sn–Sn": 3.52}, "lowest_mixture_of_other_formulas": [{"formula": "Ta13Sn3", "space_group": "Pmmm", "share_of_atoms": 0.462, "formation_energy_eV_per_atom": -0.091, "structure_is_from": "our own calculations"}, {"formula": "Ta2Si", "space_group": "I4/mcm", "share_of_atoms": 0.375, "formation_energy_eV_per_atom": -0.611, "structure_is_from": "the Materials Project"}, {"formula": "Sn", "share_of_atoms": 0.164}], "energy_above_that_mixture_meV_per_atom": 50}, "structure": {"cell": {"a": 10.528, "c": 5.15}, "sites": [["Ta", "4b", 0, 0.5, 0.25], ["Ta", "16k", 0.0691, 0.2122, 0], ["Sn", "8h", 0.1695, 0.6695, 0], ["Si", "4a", 0, 0, 0.25]], "relaxed_in": "r²SCAN", "before_relaxation": {"source": "a guess, made by putting other elements into another crystal's structure, and relaxing or resizing it with learned potentials", "space_group": "I4/mcm", "cell": {"a": 10.522, "c": 5.139}, "sites": [["Ta", "4b", 0, 0.5, 0.25], ["Ta", "16k", 0.0712, 0.2139, 0], ["Sn", "8h", 0.1678, 0.6678, 0], ["Si", "4a", 0, 0, 0.25]]}}, "notes_on_the_results": {"notes": ["The relaxed crystal is itself among the listed phases, one built by analogy with a form of Nb₅Sn₂Si.", "No lower state came from starting with parallel spins."]}, "run_times": {"relaxation_and_ground_state": ["The learned potential PET-MAD, first guess at the structure, which DFT may not use (16 atoms): 13 s on 4 vCPUs (AMD EPYC).", "Our DFT code, r²SCAN single point, 5 runs (16 atoms): from 7 s (160 k-points, light settings) to 14 s (160 k-points, spin-polarised, light settings) on 4 vCPUs (AMD EPYC), summing to 55 s.", "Our DFT code, r²SCAN relaxation (16 atoms, 160 k-points, 5 steps): 12 s on 16 vCPUs (Intel Xeon).", "Our DFT code, r²SCAN single point with band energies (16 atoms, 160 k-points, bands at 129 k-points): 12 s on 16 vCPUs (AMD EPYC).", "Our DFT code, r²SCAN single point with density of states (16 atoms, 81 k-points, 648-point k-mesh for the density of states): 10 s on 16 vCPUs (AMD EPYC).", "Our DFT code, r²SCAN+SOC single point with density of states (16 atoms, 81 k-points, 648-point k-mesh for the density of states): 28 s on 16 vCPUs (AMD EPYC).", "Together these used 21 vCPU-minutes."]}}